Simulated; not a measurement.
{"title": "Ga(CH₃)₃(g) → Ga(CH₃)₂* + CH₃*, at two bonded surface atoms (bare Ga and bare N) on GaN(10-10), strained by +3.0% in its plane", "sort": "dissociative adsorption", "process": "epitaxy on GaN from the vapour, or its doping, pretreatment or contamination", "equation": "Ga(CH₃)₃(g) → Ga(CH₃)₂* + CH₃*", "surface": "GaN(10-10), strained by +3.0% in its plane: the unreconstructed m-plane. It is clean. The site is two bonded surface atoms (Ga and N), which are bare. In the equation, * marks a group on the surface.", "molecules": ["trimethylgallium"], "series": [{"series": "dissociative adsorption, as the strain changes (reaction: Ga(CH₃)₃(g) → Ga(CH₃)₂* + CH₃*; crystal: GaN; face: (10-10); cover of the other sites: none; at two bonded surface atoms (bare Ga and bare N))", "what_changes": "the strain", "here": "strained by +3.0% in its plane"}, {"series": "dissociative adsorption, as the reaction changes (crystal: GaN; face: (10-10); cover of the other sites: none; strain: strained by +3.0% in its plane; at two bonded surface atoms (bare Ga and bare N))", "what_changes": "the reaction", "here": "Ga(CH₃)₃(g) → Ga(CH₃)₂* + CH₃*"}], "method": {"slab": "The slab has 6 atomic layers, and was built, before its strain, at the bulk's r²SCAN+rVV10 lattice constants. Its lowest two layers are held, as is the underside's ending of H. The top's reconstruction and cover were chosen, and weren't tested against others. For this record DFT relaxed all but the 48 held atoms of the slab's 112 (Ga₄₈N₄₈H₁₆), in a periodic cell of 13.09 by 10.66 Å at 90° (1.40 nm²) that is 25 Å high.", "dft": "Plane-wave PAW DFT in our DFT code, with a cutoff of 510 eV (around which the plane waves fade out), a 2×2 mesh of k-points shifted from Γ by 0.5 and 0.5 of a step, Gaussian smearing of 0.02 eV and a dipole correction. Each gas is one molecule in a box, at the same cutoff. Structures were converged on r²SCAN+rVV10's own forces, to 0.03 eV/Å unless a doubt says otherwise, by our optimiser, in which a learned potential only chooses the next point. Each energy is then a single point with a search for lower electronic states, magnetic ones included. The values in HSE06-D3(BJ), rev-vdW-DF2, RPBE and ωB97M-V are such single points on r²SCAN+rVV10's structures, and not those methods' own minima or saddles. RPBE has no dispersion term, so can put a state that dispersion binds, as it does a large adsorbed molecule, far too high.", "search": "Paths were searched with the potential PET-MAD (PET-MAD-S 1.6, learned from r²SCAN without spin), with D3(BJ) added. From 2 choices of reacting atoms it relaxed 80 poses with the bonds half made, tried to climb from 9 of them to saddles, and drove the bonds from 10 other starts, and found 5 paths, repeats included. The choices were of these sorts: Ga(CH₃)₂ goes to the Ga atom and CH₃ to the N atom; Ga(CH₃)₂ goes to the N atom and CH₃ to the Ga atom. One of the lowest paths was then tried in DFT. A lower path, or another reaction altogether, may exist. Any barrier between the gas and the path's start wasn't searched for in DFT.", "zero_point_terms": "They are harmonic, from the vibrations of 19 atoms at and around the reacting bonds, with all the others held. Each is for r²SCAN+rVV10's own states, and needn't suit a method whose value is between others."}, "known_errors": ["This sort of step missed our check against measurements. Against 3 measured activation energies of hydrides' and HCl's sticking on Si(001) and Ge(001), with zero-point terms added and the lowest of our mechanisms for each, r²SCAN+rVV10 was off by 0.33 eV on average (98% of their mean size), and too low in each. On the same structures the error was 0.26 eV (77%) in HSE06-D3(BJ), 0.21 eV (62%) in rev-vdW-DF2, 0.19 eV (57%) in RPBE. An apparent activation energy of sticking is only a rough measure of the saddle's energy from the gas.", "In 94 random steps of this kind, a second search with two to four times the tries found a path more than 0.1 eV lower, or one with no barrier, in 6, where barriers averaged 1.0 eV. Six slower ones hadn't ended, and neither search can find a mechanism that wasn't among its routes.", "On our structures, mostly of non-metals, VASP's single points repeated 133 of r²SCAN+rVV10's barriers to 0.008 eV on average (1% of their mean size), and 159 reaction energies to 0.012 eV (1%). A finer k-mesh moved such values by under 0.01 eV on average (under 1%), and by 0.17 eV at most.", "Energies are electronic ones, extrapolated to no smearing, with no zero-point, thermal or entropy terms and no spin–orbit coupling. They hold for this slab and coverage, and the slab's size wasn't varied for this case."], "reacting_bonds": {"site_and_mechanism": "Ga(CH₃)₂ goes to the N atom and CH₃ to the Ga atom", "bonds_to_form": ["Ga113–N6", "C114–Ga2"], "bonds_to_break": ["Ga113–C114"]}, "outcome": "No barrier was found along this path. DFT followed it downhill to the reacted state. It starts 0.46 eV below the reactants apart, with the gas's nearest atom 3.2 Å from one of the surface's. The gas can also stay whole, as the adsorbed complex, and the barrier from that is unknown.", "values": [{"quantity": "barrier from the path's start to its end", "definition": "No saddle was found, in r²SCAN+rVV10. The other methods didn't test that.", "eV": {"r²SCAN+rVV10": 0.0}}, {"quantity": "adsorption energy", "definition": "The energy of the adsorbed complex less that of the reactants apart. It's negative where the gas binds, before it reacts. Only places near the reacting sites were searched.", "eV": {"r²SCAN+rVV10": -1.58, "HSE06-D3(BJ)": -1.71, "rev-vdW-DF2": -1.27, "RPBE": -0.16, "ωB97M-V": -1.65}, "agreement": "The slab's 4 methods with dispersion agree on the sign, and span 0.44 eV, or 28% of r²SCAN+rVV10's value. RPBE, without dispersion, has the same sign as r²SCAN+rVV10.", "zero_point_term_to_add_eV": {"r²SCAN+rVV10": 0.02}}, {"quantity": "reaction energy", "definition": "The energy of the path's end less that of the reactants apart. It's negative where the step releases energy. The product is the minimum in which this path ends, and may not be the lowest.", "eV": {"r²SCAN+rVV10": -2.47, "HSE06-D3(BJ)": -2.61, "rev-vdW-DF2": -2.2, "RPBE": -1.18, "ωB97M-V": -2.53}, "agreement": "The slab's 4 methods with dispersion agree on the sign, and span 0.41 eV, or 17% of r²SCAN+rVV10's value. RPBE, without dispersion, has the same sign as r²SCAN+rVV10.", "zero_point_term_to_add_eV": {"r²SCAN+rVV10": 0.06}}], "states": {"about": "All of these are r²SCAN+rVV10's, unless a key names another method. An atom's number is its place in the cell, and a bonded neighbour is any atom within about 1.3 times the sum of the covalent radii, which at a saddle can be a mere contact. Energies count from the surface before the step, with any arriving gas far away. A slab's gap and edges are those of the whole thin slab at its k-points, surface states and underside included, so they aren't the material's own. Those points omit Γ, so they can overstate even the slab's gap, and serve only to compare states. Where a molecule has no bound empty level, its LUMO is a state of its box. The dipole is the whole cell's, and is positive where its positive end is on top.", "in_order": [{"state": "the surface before the step", "is": "a minimum", "bonded_neighbours_Å": {"Ga2": "N6 1.82, N22 1.93, N23 1.93", "N6": "Ga2 1.82, Ga26 1.90, Ga27 1.90"}, "bader_charges_e": {"Ga2": 1.54, "N6": -1.59}, "gap_eV": {"r²SCAN+rVV10": 2.35, "HSE06-D3(BJ)": 3.17}, "band_edges_from_the_vacuum_eV": {"r²SCAN+rVV10": {"highest_filled": -5.71, "lowest_empty": -3.36}, "HSE06-D3(BJ)": {"highest_filled": -6.1, "lowest_empty": -2.93}}, "dipole_e_Å": 0.19}, {"state": "the arriving gas", "is": "a molecule of GaC₃H₉", "lengths_Å": {"Ga113–C114": 1.96}, "bonded_neighbours_Å": {"Ga113": "C118 1.96, C114 1.96, C122 1.96", "C114": "H116 1.09, H117 1.09, H115 1.09, Ga113 1.96"}, "bader_charges_e": {"Ga113": 1.31, "C114": -0.41}, "homo_lumo_gap_eV": {"r²SCAN+rVV10": 5.45, "HSE06-D3(BJ)": 6.18}}, {"state": "the adsorbed complex", "is": "a minimum off the path, the lowest that was found with the gas whole, which may lie at another site", "energy_eV": -1.58, "lengths_Å": {"Ga113–C114": 2.02, "Ga113–N6": 2.09, "Ga113–Ga2": 3.16}, "bonded_neighbours_Å": {"Ga2": "N6 1.88, N22 1.93, N23 1.93", "N6": "Ga2 1.88, Ga27 1.94, Ga26 1.94, Ga113 2.09", "Ga113": "C122 2.00, C118 2.00, C114 2.02, N6 2.09", "C114": "H115 1.09, H116 1.10, H117 1.11, Ga113 2.02"}, "bader_charges_e": {"Ga2": 1.62, "N6": -1.64, "Ga113": 1.38, "C114": -0.43, "sum over the atoms from the gas": -0.12}, "gap_eV": {"r²SCAN+rVV10": 2.37, "HSE06-D3(BJ)": 3.21}, "dipole_e_Å": 0.01}, {"state": "the path's start", "is": "no minimum, but the point from which DFT's free relaxation began, as the potential's search placed it", "energy_eV": -0.46, "lengths_Å": {"Ga113–N6": 3.62, "C114–Ga2": 3.57, "Ga113–C114": 1.97}}, {"state": "the path's end", "is": "a minimum", "energy_eV": -2.47, "lengths_Å": {"Ga113–N6": 1.92, "C114–Ga2": 1.97, "Ga113–C114": 3.05}, "bonded_neighbours_Å": {"Ga2": "C114 1.97, N22 2.00, N23 2.01, N6 2.02", "N6": "Ga113 1.92, Ga27 1.96, Ga26 1.96, Ga2 2.02", "Ga113": "N6 1.92, C118 1.95, C122 1.96", "C114": "H117 1.09, H116 1.09, H115 1.10, Ga2 1.97"}, "bader_charges_e": {"Ga2": 1.56, "N6": -1.66, "Ga113": 1.37, "C114": -0.44, "sum over the atoms from the gas": 0.12}, "gap_eV": {"r²SCAN+rVV10": 2.38, "HSE06-D3(BJ)": 3.19}, "dipole_e_Å": 0.35}]}, "structures": {"about": "Positions in Å of the reacting groups and the atoms that hold them, with the vacuum along +z. The slab is periodic in its plane, so two bonded atoms may be printed a cell apart. The minima and saddles are r²SCAN+rVV10's.", "the path's start": "Ga2 4.90 2.79 13.54; N6 4.91 4.61 13.77; N22 3.27 1.95 12.95; N23 6.54 1.95 12.95; Ga26 3.28 5.28 13.02; Ga27 6.54 5.28 13.02; Ga113 4.83 3.94 17.33; C114 4.27 2.08 16.98; H115 4.08 1.68 17.99; H116 3.33 1.97 16.43; H117 5.03 1.43 16.54; C118 3.45 5.25 17.81; H119 3.21 5.08 18.87; H120 3.80 6.28 17.72; H121 2.53 5.12 17.24; C122 6.73 4.27 17.69; H123 7.29 4.45 16.76; H124 6.87 5.14 18.33; H125 7.17 3.40 18.18", "the path's end": "Ga2 4.91 2.65 13.90; N6 4.91 4.67 13.79; N22 3.29 1.97 12.94; N23 6.53 1.98 12.93; Ga26 3.25 5.28 12.95; Ga27 6.56 5.28 12.95; Ga113 4.90 5.21 15.64; C114 4.96 2.16 15.82; H115 5.76 2.69 16.36; H116 4.01 2.36 16.32; H117 5.17 1.09 15.90; C118 3.22 5.29 16.62; H119 3.36 4.84 17.61; H120 2.96 6.34 16.78; H121 2.40 4.80 16.10; C122 6.55 5.96 16.36; H123 7.44 5.63 15.82; H124 6.49 7.06 16.31; H125 6.65 5.71 17.42"}, "run_times": ["relaxations with the learned potential PET-MAD and D3(BJ) (112 atoms): 35 s on 8 vCPUs (AMD EPYC).", "search for the step's paths with the learned potential PET-MAD and D3(BJ) (125 atoms): 2,459 s on 16 vCPUs (Intel Xeon).", "r²SCAN+rVV10 relaxation in our DFT code, with the learned potential PET-MAD choosing the steps, 3 runs (112 to 125 atoms): 58 to 858 s each on 16 vCPUs (AMD EPYC, Intel Xeon).", "r²SCAN+rVV10 single point in our DFT code, with a search for lower electronic states, 5 runs (112 to 125 atoms): 128 to 151 s each on 16 vCPUs (AMD EPYC).", "r²SCAN+rVV10 relaxation of a molecule in our DFT code, with the learned potential PET-MAD choosing the steps (13 atoms): 19 s on 8 vCPUs (AMD EPYC).", "r²SCAN+rVV10 single point of a molecule in our DFT code, with a search for lower electronic states (13 atoms): 30 s on 8 vCPUs (AMD EPYC).", "r²SCAN+rVV10 search for saddles and their ends in our DFT code, with the learned potential PET-MAD choosing the steps (125 atoms): 596 s on 16 vCPUs (AMD EPYC).", "rev-vdW-DF2 single point of a molecule in our DFT code, with a search for lower electronic states (13 atoms): 15 s on 8 vCPUs (AMD EPYC).", "RPBE single point of a molecule in our DFT code, with a search for lower electronic states (13 atoms): 14 s on 8 vCPUs (AMD EPYC).", "HSE06-D3(BJ) single point of a molecule in our DFT code, with a search for lower electronic states (13 atoms): 25 s on 8 vCPUs (AMD EPYC).", "ωB97M-V single point of a molecule in our DFT code, with a search for lower electronic states (13 atoms): 55 s on 8 vCPUs (AMD EPYC).", "rev-vdW-DF2 single point in our DFT code, with a search for lower electronic states (112 atoms): 118 s on 16 vCPUs (Intel Xeon 6975P-C).", "RPBE single point in our DFT code, with a search for lower electronic states (112 atoms): 68 s on 16 vCPUs (AMD EPYC).", "HSE06-D3(BJ) single point in our DFT code, with a search for lower electronic states (112 atoms): 25 s on one H100.", "ωB97M-V single point in our DFT code, with a search for lower electronic states (112 atoms): 60 s on one H100.", "rev-vdW-DF2 single points on 2 structures in our DFT code, with a search for lower electronic states (125 atoms): 444 s on 16 vCPUs (AMD EPYC).", "RPBE single points on 2 structures in our DFT code, with a search for lower electronic states (125 atoms): 369 s on 16 vCPUs (AMD EPYC).", "HSE06-D3(BJ) single points on 2 structures in our DFT code, with a search for lower electronic states (125 atoms): 53 s on one H100.", "ωB97M-V single points on 2 structures in our DFT code, with a search for lower electronic states (125 atoms): 142 s on one H100.", "r²SCAN+rVV10 force constants by finite differences in our DFT code, 3 runs (112 to 125 atoms): 541 to 2,822 s each on 16 vCPUs (AMD EPYC).", "r²SCAN+rVV10 force constants by finite differences in our DFT code (13 atoms): 217 s on 8 vCPUs (AMD EPYC)."]}